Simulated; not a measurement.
{"formula": "V3O4F2", "space_group": "P2_1", "property": "relaxed structure and formation energy", "method": {"name": "r²SCAN+U (U = 1 eV on V)", "program": "dft", "known_error": "On oxides and halides with a U in our tests, it missed measured formation enthalpies by 0.03 eV per atom and volumes by 1% on average. Its competing phases and elements may have used any of our builds. Put on one zero, their energies agreed within 0.13 meV per atom in nine of ten, but about one magnetic run in fifty ended in another state."}, "notes": ["A learned potential took the relaxation's first steps, and DFT finished it. No distortion of lower symmetry was looked for, except any that an order of spins or orbitals brings, so the crystal may be unstable against one.", "The hull is built from a list of measured and predicted phases of these elements, in the same method. Most of those were relaxed by a learned potential and then loosely by DFT, which in a few left the potential's cell as it was.", "The energies of the metals with a U, and of O₂, F₂ and Cl₂, each have a shift that is fitted to measured formation enthalpies.", "In our tests on fluorides of Cr and Co, the method favoured the metal's higher valence by about 0.2 eV per metal atom, which bears on the energy above the hull.", "A label such as V1 counts that element's sites, in the structure's order.", "The formation energy is relative to V's fitted energy, O₂'s fitted energy and F₂'s fitted energy.", "The relaxed crystal is itself among the listed phases, one from the Materials Project.", "In our tests on oxides, the gap in r²SCAN with a U missed measured ones by 0.5 eV on average, and was about as often too wide as too narrow.", "r²SCAN+U can choose the wrong magnetic order, or give one to a crystal that really has none."], "caution": "Some of these results are doubtful; see the notes after them.", "structure": {"cell": {"a": 5.512, "b": 4.57, "c": 7.584, "beta": 92.98}, "sites": [["V", "2a", 0.0823, 0, 0.3473], ["V", "2a", 0.2676, 0.5391, 0.0054], ["V", "2a", 0.3929, 0.0453, 0.6891], ["O", "2a", 0.1208, 0.8289, 0.5741], ["O", "2a", 0.2114, 0.3213, 0.7735], ["O", "2a", 0.2908, 0.7121, 0.2354], ["O", "2a", 0.4439, 0.8324, 0.8943], ["F", "2a", 0.0569, 0.2143, 0.1], ["F", "2a", 0.3914, 0.2278, 0.4417]], "relaxed_in": "r²SCAN+U (U = 1 eV on V)", "before_relaxation": {"source": "a calculated one from the Materials Project", "space_group": "P1", "cell": {"a": 4.677, "b": 5.588, "c": 7.765, "alpha": 94.2, "beta": 90.64, "gamma": 90.32}, "sites": [["V", "1a", 0, 0, 0], ["V", "1a", 0.0097, 0.6714, 0.6921], ["V", "1a", 0.0363, 0.3137, 0.3453], ["V", "1a", 0.4975, 0.7923, 0.3793], ["V", "1a", 0.5083, 0.1385, 0.6861], ["V", "1a", 0.5372, 0.4769, 0.0372], ["O", "1a", 0.209, 0.2678, 0.1124], ["O", "1a", 0.2108, 0.9576, 0.7921], ["O", "1a", 0.2257, 0.6144, 0.4626], ["O", "1a", 0.3285, 0.1057, 0.4516], ["O", "1a", 0.7152, 0.8468, 0.5845], ["O", "1a", 0.7166, 0.5204, 0.2675], ["O", "1a", 0.7223, 0.1957, 0.9116], ["O", "1a", 0.8269, 0.7062, 0.9369], ["F", "1a", 0.3173, 0.7841, 0.1341], ["F", "1a", 0.3246, 0.4621, 0.7927], ["F", "1a", 0.8057, 0.0105, 0.2461], ["F", "1a", 0.8323, 0.3474, 0.5897]]}}, "values": {"formation_energy_eV_per_atom": -2.72, "energy_above_hull_meV_per_atom": 9, "band_gap_eV": 0.42, "gap_is_direct": false, "least_direct_gap_eV": 0.44, "density_g_per_cm3": 4.44, "volume_Å3_per_atom": 10.6, "magnetic_order": "ferromagnetic", "kind_of_order_is_decided_in_this_method": true, "net_moment_μB_per_formula_unit": 5.0, "dimensions_of_bonding": 3, "is_polar": true, "nearest_neighbours_Å": {"V–O": 1.75, "V–F": 2.04}, "neighbours": {"V1 and V2": "4 O at 1.88 to 2.03 Å and 2 F at 2.04 to 2.11 Å [VO₄F₂ octahedron, angles 77 to 107°]", "V3": "4 O (1 at 1.75, 1 at 1.84 and 2 at 1.96 Å) and 2 F at 2.05 and 2.15 Å [VO₄F₂ octahedron, uneven bonds, angles 80 to 101°]", "O1 and O3": "3 V at 1.89 to 1.98 Å", "O2": "3 V (1 at 1.75, 1 at 1.99 and 1 at 2.03 Å)", "O4": "3 V (1 at 1.84, 1 at 1.88 and 1 at 1.97 Å)", "F1 and F2": "3 V at 2.04 to 2.15 Å"}, "shortest_distances_of_other_pairs_Å": {"V–V": 2.9}, "lowest_mixture_of_other_formulas": [{"formula": "V2O3F", "space_group": "Imma", "share_of_atoms": 0.667, "formation_energy_eV_per_atom": -2.67, "structure_is_from": "the Materials Project"}, {"formula": "VOF", "space_group": "Pmn2_1", "share_of_atoms": 0.333, "formation_energy_eV_per_atom": -2.847, "structure_is_from": "our own calculations"}], "energy_above_that_mixture_meV_per_atom": 9}, "notes_on_the_results": {"notes": ["The crystal's relaxation began in space group P1 with 18 atoms in the primitive cell, and ended within 0.03 Å of the higher symmetry of space group P2_1.", "Through its 4 O and 2 F, each V shares edges with 2 V, and corners with 8 V (V–O/F–V 123 to 136°).", "Without a learned potential's first steps, DFT ends in a similar structure, which isn't clearly lower.", "Another structure of this formula, one from the Materials Project in space group Pmn2_1, lies 8 meV per atom below the crystal. That structure has a formation energy of −2.728 eV per atom and 10.5 Å³ per atom, and is listed with 18 atoms in its primitive cell. On its own mesh of k-points, that structure's gap is 0.2 eV in r²SCAN+U (a full calculation may find another magnetic order, and a gap that differs by about 1 eV).", "Occupations of the d shells' natural orbitals, out of 1 for each spin, with U = 1 eV on V: V3, majority 0.97, 0.37, 0.34, 0.30, 0.28 and minority 0.27, 0.25, 0.16, 0.15, 0.09; V2, majority 0.97, 0.90, 0.29, 0.22, 0.21 and minority 0.22, 0.18, 0.11, 0.07, 0.06; V1, majority 0.97, 0.92, 0.30, 0.20, 0.18 and minority 0.22, 0.17, 0.11, 0.07, 0.06.", "The electrons with a U may settle in several states, and this is the lowest that a search found in this cell.", "The band gap is indirect, from a point near k = (0.3, 0, 0.39) to a point near k = (0.1, 0, −0.4). At their nearest, the two edges' k-points lie 0.29 Å⁻¹ apart. Both edges of the gap belong to the majority spin. The least direct gap within one spin lies at a point near k = (0.21, 0.15, 0.3). Here k is in the reciprocal axes of the conventional cell."]}, "run_times": {"relaxation_and_ground_state": ["The learned potential PET-OMat, first guess at the structure, which DFT may not use (18 atoms): 11 s on 4 vCPUs (Intel Xeon).", "r²SCAN+U single point, 97 runs (spin-polarised): from 8 s (18 atoms, 72 k-points, light settings) to 3.0 min (36 atoms, 96 k-points) on 16 vCPUs, summing to 54 min.", "r²SCAN+U single point, 13 runs (18 atoms, light settings): from 22 s (24 k-points, spin-polarised) to 86 s (72 k-points, spin-polarised) on 4 vCPUs (Intel Xeon), summing to 8.3 min.", "r²SCAN+U search for the lowest filling of the orbitals, 4 runs (18 atoms, 18 k-points, spin-polarised, light settings): 44 s to 4.8 min each on 4 vCPUs (Intel Xeon), summing to 8.5 min.", "r²SCAN+U relaxation, 17 runs (spin-polarised): from 26 s (18 atoms, 192 k-points, 2 steps) to 9.2 min (36 atoms, 48 k-points, 12 steps) on 16 vCPUs, summing to 45 min.", "r²SCAN+U single point with band energies, 2 runs (18 atoms, 192 k-points, spin-polarised): 29 s (bands at 200 k-points) and 51 s (bands at 45 k-points) on 16 vCPUs.", "Together these used 28 vCPU-hours."]}}